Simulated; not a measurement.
{"formula": "ScAgGa4", "space_group": "Immm", "property": "relaxed structure and formation energy", "method": {"name": "r²SCAN", "program": "dft", "known_error": "On alloys and other crystals with few anions or none in our tests, it missed measured formation enthalpies by 0.05 eV per atom and volumes by 1.5% on average. Its competing phases and elements may have used any of our builds. Put on one zero, their energies agreed within 0.13 meV per atom in nine of ten, but about one magnetic run in fifty ended in another state."}, "notes": ["A learned potential took the relaxation's first steps, and DFT finished it. No distortion of lower symmetry was looked for, except any that an order of spins or orbitals brings, so the crystal may be unstable against one.", "The hull is built from a list of measured and predicted phases of these elements, in the same method. Most of those were relaxed by a learned potential and then loosely by DFT, which in a few left the potential's cell as it was.", "In our tests the cohesive energies of 22 transition metals missed by 0.4 eV per atom on average, and a compound carries its elements' errors in proportion.", "The states at the Fermi level are averaged over about 0.1 eV.", "The formation energy is relative to hcp Sc (ferromagnetic in r²SCAN, unlike the real metal; the moments lower that metal by about 40 meV per Sc atom), fcc Ag and α-Ga.", "Our list of phases has no other structure of this formula, so none was compared."], "structure": {"cell": {"a": 4.185, "b": 6.015, "c": 8.327}, "sites": [["Sc", "2a", 0, 0, 0], ["Ag", "2d", 0.5, 0, 0.5], ["Ga", "8l", 0, 0.2545, 0.3348]], "relaxed_in": "r²SCAN", "before_relaxation": {"source": "a calculated one from the Alexandria database", "space_group": "Immm", "cell": {"a": 4.228, "b": 6.014, "c": 8.49}, "sites": [["Sc", "2a", 0, 0, 0], ["Ag", "2d", 0.5, 0, 0.5], ["Ga", "8l", 0, 0.254, 0.3346]]}}, "values": {"formation_energy_eV_per_atom": -0.261, "energy_above_hull_meV_per_atom": 84, "cohesive_energy_eV_per_atom": 3.3, "band_gap_eV": 0.0, "states_at_fermi_level_per_eV_per_atom": 0.32, "unenhanced_sommerfeld_coefficient_mJ_per_K2_per_mol_of_atoms": 0.76, "density_g_per_cm3": 6.84, "volume_Å3_per_atom": 17.47, "magnetic_order": "none", "dimensions_of_bonding": 3, "is_polar": false, "nearest_neighbours_Å": {"Ga–Ga": 2.53, "Sc–Ga": 2.91, "Ag–Ga": 2.93}, "neighbours": {"Sc": "12 Ga (8 at 2.91 and 4 at 3.18 Å) and 2 Ag at 3.01 Å", "Ag": "12 Ga (8 at 2.93 and 4 at 3.16 Å) and 2 Sc at 3.01 Å", "Ga": "5 Ga at 2.53 to 3.06 Å, 3 Sc (2 at 2.91 and 1 at 3.18 Å) and 3 Ag (2 at 2.93 and 1 at 3.16 Å)"}, "lowest_mixture_of_other_formulas": [{"formula": "ScGa3", "space_group": "Pm-3m", "share_of_atoms": 0.667, "formation_energy_eV_per_atom": -0.513, "structure_is_from": "the Materials Project"}, {"formula": "Ag3Ga", "space_group": "R3", "share_of_atoms": 0.222, "formation_energy_eV_per_atom": -0.014, "structure_is_by_analogy": true}, {"formula": "Ga", "share_of_atoms": 0.111}], "energy_above_that_mixture_meV_per_atom": 84}, "notes_on_the_results": {"notes": ["No lower state came from starting with parallel or opposed spins."]}, "run_times": {"relaxation_and_ground_state": ["The learned potential PET-MAD, first guess at the structure, which DFT may not use (6 atoms): 12 s on 4 vCPUs (AMD EPYC).", "r²SCAN single point, 9 runs: from 7 s (6 atoms, 384 k-points, light settings) to 19 s (12 atoms, 144 k-points, spin-polarised, light settings) on 4 vCPUs (AMD EPYC), summing to 92 s.", "r²SCAN single point, 3 runs (12 atoms, spin-polarised, light settings): from 11 s (144 k-points) to 13 s (192 k-points) on 16 vCPUs (AMD EPYC), summing to 35 s.", "r²SCAN relaxation (6 atoms, 360 k-points, 5 steps): 16 s on 4 vCPUs (AMD EPYC).", "r²SCAN single point with band energies (6 atoms, 576 k-points, bands at 331 k-points): 9 s on 16 vCPUs (AMD EPYC).", "Together these used 20 vCPU-minutes."]}}